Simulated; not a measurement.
{"formula": "V6Ga7", "space_group": "Cm", "property": "relaxed structure and formation energy", "method": {"name": "r²SCAN", "program": "dft", "known_error": "On magnetic metals in our tests, it missed measured formation enthalpies by 0.08 eV per atom and volumes by 2% on average. Its competing phases and elements may have used any of our builds. Put on one zero, their energies agreed within 0.13 meV per atom in nine of ten, but about one magnetic run in fifty ended in another state."}, "notes": ["A learned potential took the relaxation's first steps, and DFT finished it. No distortion of lower symmetry was looked for, except any that an order of spins or orbitals brings, so the crystal may be unstable against one.", "The hull is built from a list of measured and predicted phases of these elements, in the same method. Most of those were relaxed by a learned potential and then loosely by DFT, which in a few left the potential's cell as it was.", "In our tests the cohesive energies of 22 transition metals missed by 0.4 eV per atom on average, and a compound carries its elements' errors in proportion.", "The states at the Fermi level are averaged over about 0.1 eV.", "A label such as V1 counts that element's sites, in the structure's order.", "The formation energy is relative to bcc V and α-Ga.", "Our list of phases has no other structure of this formula, so none was compared.", "The relaxed crystal is itself among the listed phases, one from the Materials Project.", "r²SCAN can give a metal moments that are too large, or that the real one lacks, and can choose the wrong order."], "structure": {"cell": {"a": 9.154, "b": 12.812, "c": 7.819, "beta": 124.35}, "sites": [["V", "2a", 0, 0, 0], ["V", "2a", 0.0088, 0, 0.6618], ["V", "2a", 0.3268, 0, 0.6857], ["V", "2a", 0.4458, 0, 0.4361], ["V", "2a", 0.6479, 0, 0.3084], ["V", "2a", 0.66, 0, 0.8582], ["V", "4b", 0.2541, 0.3934, 0.6447], ["V", "4b", 0.3355, 0.3292, 0.0099], ["V", "4b", 0.4857, 0.1702, 0.647], ["Ga", "2a", 0.303, 0, 0.0274], ["Ga", "2a", 0.9226, 0, 0.2695], ["Ga", "4b", 0.0388, 0.3646, 0.0057], ["Ga", "4b", 0.0875, 0.1743, 0.9225], ["Ga", "4b", 0.1753, 0.1264, 0.322], ["Ga", "4b", 0.2088, 0.1868, 0.683], ["Ga", "4b", 0.3394, 0.33, 0.3923], ["Ga", "4b", 0.4767, 0.1813, 0.2917]], "relaxed_in": "r²SCAN", "before_relaxation": {"source": "a calculated one from the Materials Project", "space_group": "Cm", "cell": {"a": 9.172, "b": 12.899, "c": 7.825, "beta": 124.35}, "sites": [["V", "2a", 0, 0, 0], ["V", "2a", 0.0057, 0, 0.6654], ["V", "2a", 0.3151, 0, 0.669], ["V", "2a", 0.4421, 0, 0.4413], ["V", "2a", 0.6487, 0, 0.3172], ["V", "2a", 0.6573, 0, 0.8642], ["V", "4b", 0.2536, 0.3937, 0.65], ["V", "4b", 0.3303, 0.3301, 0.0074], ["V", "4b", 0.4833, 0.1703, 0.6487], ["Ga", "2a", 0.3028, 0, 0.031], ["Ga", "2a", 0.926, 0, 0.2753], ["Ga", "4b", 0.0289, 0.3654, 0.0029], ["Ga", "4b", 0.0876, 0.1745, 0.9225], ["Ga", "4b", 0.1721, 0.1298, 0.3146], ["Ga", "4b", 0.2021, 0.1874, 0.6752], ["Ga", "4b", 0.3348, 0.3303, 0.3928], ["Ga", "4b", 0.4752, 0.1814, 0.2942]]}}, "values": {"formation_energy_eV_per_atom": -0.209, "energy_above_hull_meV_per_atom": 93, "cohesive_energy_eV_per_atom": 3.89, "band_gap_eV": 0.0, "states_at_fermi_level_per_eV_per_atom": 0.49, "unenhanced_sommerfeld_coefficient_mJ_per_K2_per_mol_of_atoms": 1.16, "density_g_per_cm3": 6.96, "volume_Å3_per_atom": 14.56, "magnetic_order": "ferrimagnetic", "kind_of_order_is_decided_in_this_method": true, "net_moment_μB_per_formula_unit": 0.66, "dimensions_of_bonding": 3, "is_polar": true, "nearest_neighbours_Å": {"V–V": 2.55, "V–Ga": 2.56}, "neighbours": {"V1": "6 Ga at 2.56 to 2.66 Å and 6 V at 2.65 to 2.76 Å [icosahedron]", "V2": "8 Ga at 2.60 to 2.96 Å and 5 V at 2.64 to 2.87 Å", "V3": "5 V at 2.55 to 2.81 Å and 8 Ga (7 at 2.62 to 2.86 and 1 at 3.27 Å)", "V4": "7 V at 2.55 to 2.73 Å and 5 Ga (2 at 2.66, 2 at 2.67 and 1 at 2.68 Å) [icosahedron]", "V5": "4 V (1 at 2.55, 2 at 2.62 and 1 at 2.87 Å) and 8 Ga at 2.63 to 2.76 Å [icosahedron]", "V6": "9 V at 2.55 to 2.73 Å and 3 Ga (2 at 2.65 and 1 at 2.72 Å) [icosahedron]", "V7": "8 V at 2.60 to 2.76 Å and 4 Ga at 2.63 to 2.72 Å [icosahedron]", "V8": "4 V at 2.57 to 2.84 Å and 9 Ga at 2.63 to 3.11 Å", "V9": "7 Ga at 2.59 to 2.74 Å and 5 V at 2.60 to 2.84 Å [distorted icosahedron]", "Ga1 and Ga5": "5 V at 2.59 to 2.86 Å and 6 Ga at 2.66 to 2.99 Å", "Ga2": "7 V (6 at 2.57 to 2.78 and 1 at 3.27 Å) and 4 Ga at 2.66 Å", "Ga3": "6 V (5 at 2.60 to 2.75 and 1 at 3.11 Å) and 5 Ga at 2.62 to 2.85 Å", "Ga4 and Ga6": "6 V at 2.56 to 2.96 Å and 5 Ga at 2.62 to 3.07 Å", "Ga7": "5 V at 2.63 to 2.97 Å and 6 Ga at 2.63 to 2.95 Å", "Ga8": "5 V at 2.63 to 2.76 Å and 8 Ga at 2.63 to 3.07 Å"}, "lowest_mixture_of_other_formulas": [{"formula": "VGa", "space_group": "P4/mmm", "share_of_atoms": 0.821, "formation_energy_eV_per_atom": -0.301, "structure_is_by_analogy": true}, {"formula": "V2Ga5", "space_group": "P4/mbm", "share_of_atoms": 0.179, "formation_energy_eV_per_atom": -0.305, "structure_is_from": "the Materials Project"}], "energy_above_that_mixture_meV_per_atom": 93}, "run_times": {"relaxation_and_ground_state": ["The learned potential PET-OMat, first guess at the structure, which DFT may not use (26 atoms): 9 s on 4 vCPUs (Intel Xeon).", "r²SCAN single point, 4 runs (spin-polarised): from 2.4 min (26 atoms, 3×3×3 k-mesh) to 20 min (26 atoms, 90 k-points, light settings) on 16 vCPUs, summing to 42 min.", "r²SCAN relaxation, 2 runs (26 atoms, 96 k-points): 57 s (6 steps) and 2.8 min (spin-polarised, 5 steps) on 16 vCPUs (Intel Xeon).", "r²SCAN single point, 56 runs: from 22 s (26 atoms, 96 k-points, spin-polarised, light settings) to 14 min (52 atoms, 48 k-points, spin-polarised, light settings) on 16 vCPUs, summing to 2.6 h.", "r²SCAN single point with band energies (26 atoms, 256 k-points, bands at 193 k-points, spin-polarised): 2.4 min on 16 vCPUs (AMD EPYC).", "Together these used 55 vCPU-hours."]}}